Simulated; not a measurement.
{"series": "Ions by the loss of I from RuIₙ, in the gas", "what_changes": "the number of I ligands, n", "about": "These values are gathered from the members' own records, and the series may have further members that aren't given here. A pair of members is compared in the methods that have both. The methods disagree on it if two put it in opposite orders, each by more than any stated margin, and it's otherwise too close to tell if one is within that margin. Signs are counted likewise. A percentage is null where the mean size is within the margin. Agreement between methods doesn't show that they're right.", "quantities": [{"quantity": "the threshold at 0 K of dissociative attachment, with the electron on what is lost, in eV", "methods_and_checks": ["A threshold is the least energy that an electron has to bring for the parts at rest, with no barrier or resonance calculated, and a negative one means that the step gives out energy. Single points in PySCF, in a triple-zeta basis with diffuse functions (quadruple zeta for CCSD(T)), on ωB97X-D3(BJ) structures, with a shared spin–orbit shift and, unless the value is vertical, zero-point energy. A member may never have been made. Each ion has the lowest form that any start reached. Other isomers weren't searched for, and may lie lower. Thresholds of attachment aren't checked against measurements."], "members": [{"member": "e⁻ + RuI → Ru + I⁻", "note": "One determinant may give only part of the spin–orbit lowering of the free Ru, so thresholds that produce it may be too high.", "ωB97M-V": -0.2, "PBE0-D3(BJ)": -0.39, "r²SCAN-D4": -0.35, "B2GP-PLYP-D3(BJ)": -0.3, "CCSD(T)": -0.38}, {"member": "e⁻ + RuI2 → RuI + I⁻", "ωB97M-V": -0.46, "PBE0-D3(BJ)": -0.13, "r²SCAN-D4": -0.02, "B2GP-PLYP-D3(BJ)": -0.19, "CCSD(T)": -0.2}, {"member": "e⁻ + RuI3 → RuI2 + I⁻", "ωB97M-V": -1.57, "PBE0-D3(BJ)": -1.29, "r²SCAN-D4": -1.05, "B2GP-PLYP-D3(BJ)": -1.07, "CCSD(T)": -1.31}, {"member": "e⁻ + RuI4 → RuI3 + I⁻", "note": "The double hybrid lies 0.64 eV outside the other functionals' range for this value. Either side may be wrong, as where one determinant describes a species badly.", "ωB97M-V": -1.44, "PBE0-D3(BJ)": -1.22, "r²SCAN-D4": -1.15, "B2GP-PLYP-D3(BJ)": -0.51, "CCSD(T)": -1.21}], "agreement": {"margin": 0.05, "all methods": {"on_each_member's_sign": {"agree": 3, "disagree": 0, "too_close_to_tell": 1}, "on_each_pair's_order": {"agree": 4, "disagree": 2}}, "PBE0-D3(BJ) against ωB97M-V": {"on_each_member's_sign": {"agree": 4, "disagree": 0}, "on_each_pair's_order": {"agree": 5, "disagree": 1}, "mean_difference": 0.16, "mean_absolute_difference_as_percent_of_the_mean_size": 27.8, "mean_absolute_difference_in_changes_between_members_as_percent_of_their_mean_size": 31.8}, "r²SCAN-D4 against ωB97M-V": {"on_each_member's_sign": {"agree": 3, "disagree": 0, "too_close_to_tell": 1}, "on_each_pair's_order": {"agree": 4, "disagree": 2}, "mean_difference": 0.275, "mean_absolute_difference_as_percent_of_the_mean_size": 38.1, "mean_absolute_difference_in_changes_between_members_as_percent_of_their_mean_size": 42.4}, "B2GP-PLYP-D3(BJ) against ωB97M-V": {"on_each_member's_sign": {"agree": 4, "disagree": 0}, "on_each_pair's_order": {"agree": 5, "disagree": 1}, "mean_difference": 0.4, "mean_absolute_difference_as_percent_of_the_mean_size": 49.0, "mean_absolute_difference_in_changes_between_members_as_percent_of_their_mean_size": 65.2}, "CCSD(T) against ωB97M-V": {"on_each_member's_sign": {"agree": 4, "disagree": 0}, "on_each_pair's_order": {"agree": 5, "disagree": 1}, "mean_difference": 0.143, "mean_absolute_difference_as_percent_of_the_mean_size": 25.3, "mean_absolute_difference_in_changes_between_members_as_percent_of_their_mean_size": 26.5}}}, {"quantity": "the threshold at 0 K of dissociative ionisation, in eV", "methods_and_checks": ["A threshold is the least energy that an electron has to bring for the parts at rest, with no barrier or resonance calculated, and a negative one means that the step gives out energy. Single points in PySCF, in a triple-zeta basis with diffuse functions (quadruple zeta for CCSD(T)), on ωB97X-D3(BJ) structures, with a shared spin–orbit shift and, unless the value is vertical, zero-point energy. A member may never have been made. Each ion has the lowest form that any start reached. Other isomers weren't searched for, and may lie lower. The check that follows covers only the members that are marked as within it. On 16 measured thresholds of dissociative ionisation (of halomethanes, three hydrides and three carbonyls), ωB97M-V is off by a mean of 0.25 eV (2.1%), which passes the limit of 3% that was set beforehand, as do its trends."], "members": [{"member": "e⁻ + RuI → Ru⁺ + I + 2 e⁻", "note": "The spin–orbit shift, which is only rough for a transition metal's ions, is 0.42 eV for this value. One determinant may give only part of the spin–orbit lowering of the free Ru⁺, so thresholds that produce it may be too high.", "ωB97M-V": 9.6, "PBE0-D3(BJ)": 9.89, "r²SCAN-D4": 10.17, "B2GP-PLYP-D3(BJ)": 9.77, "CCSD(T)": 9.77}, {"member": "e⁻ + RuI2 → RuI⁺ + I + 2 e⁻", "note": "The spin–orbit shift, which is only rough for a transition metal's ions, is 0.30 eV for this value.", "ωB97M-V": 10.45, "PBE0-D3(BJ)": 10.58, "r²SCAN-D4": 10.65, "B2GP-PLYP-D3(BJ)": 10.51, "CCSD(T)": 10.51}, {"member": "e⁻ + RuI3 → RuI2⁺ + I + 2 e⁻", "note": "The methods disagree on the spin of RuI2⁺: the quartet is lower in ωB97M-V, by up to 0.16 eV. The relaxed RuI2⁺ is taken as the sextet in every method. The spin–orbit shift, which is only rough for a transition metal's ions, is 0.30 eV for this value.", "ωB97M-V": 10.43, "PBE0-D3(BJ)": 10.42, "r²SCAN-D4": 10.46, "B2GP-PLYP-D3(BJ)": 10.43, "CCSD(T)": 10.37}, {"member": "e⁻ + RuI4 → RuI3⁺ + I + 2 e⁻", "note": "The methods disagree on the spin of RuI3⁺: the triplet is lower in ωB97M-V, by up to 0.07 eV. The relaxed RuI3⁺ is taken as the quintet in every method. The spin–orbit shift, which is only rough for a transition metal's ions, is 0.42 eV for this value.", "ωB97M-V": 10.19, "PBE0-D3(BJ)": 10.09, "r²SCAN-D4": 10.04, "B2GP-PLYP-D3(BJ)": 10.5, "CCSD(T)": 10.14}], "agreement": {"margin": 0.05, "all methods": {"on_each_member's_sign": {"agree": 4, "disagree": 0}, "on_each_pair's_order": {"agree": 2, "disagree": 2, "too_close_to_tell": 2}}, "PBE0-D3(BJ) against ωB97M-V": {"on_each_member's_sign": {"agree": 4, "disagree": 0}, "on_each_pair's_order": {"agree": 5, "disagree": 0, "too_close_to_tell": 1}, "mean_difference": 0.0775, "mean_absolute_difference_as_percent_of_the_mean_size": 1.3, "mean_absolute_difference_in_changes_between_members_as_percent_of_their_mean_size": 47.0}, "r²SCAN-D4 against ωB97M-V": {"on_each_member's_sign": {"agree": 4, "disagree": 0}, "on_each_pair's_order": {"agree": 4, "disagree": 1, "too_close_to_tell": 1}, "mean_difference": 0.163, "mean_absolute_difference_as_percent_of_the_mean_size": 2.3, "mean_absolute_difference_in_changes_between_members_as_percent_of_their_mean_size": 83.5}, "B2GP-PLYP-D3(BJ) against ωB97M-V": {"on_each_member's_sign": {"agree": 4, "disagree": 0}, "on_each_pair's_order": {"agree": 3, "disagree": 1, "too_close_to_tell": 2}, "mean_difference": 0.135, "mean_absolute_difference_as_percent_of_the_mean_size": 1.3, "mean_absolute_difference_in_changes_between_members_as_percent_of_their_mean_size": 37.3}, "CCSD(T) against ωB97M-V": {"on_each_member's_sign": {"agree": 4, "disagree": 0}, "on_each_pair's_order": {"agree": 5, "disagree": 0, "too_close_to_tell": 1}, "mean_difference": 0.03, "mean_absolute_difference_as_percent_of_the_mean_size": 0.8, "mean_absolute_difference_in_changes_between_members_as_percent_of_their_mean_size": 28.7}}}, {"quantity": "the threshold at 0 K of dissociative attachment, with the electron on what remains, in eV", "methods_and_checks": ["A threshold is the least energy that an electron has to bring for the parts at rest, with no barrier or resonance calculated, and a negative one means that the step gives out energy. Single points in PySCF, in a triple-zeta basis with diffuse functions (quadruple zeta for CCSD(T)), on ωB97X-D3(BJ) structures, with a shared spin–orbit shift and, unless the value is vertical, zero-point energy. A member may never have been made. Each ion has the lowest form that any start reached. Other isomers weren't searched for, and may lie lower. Thresholds of attachment aren't checked against measurements."], "members": [{"member": "e⁻ + RuI → Ru⁻ + I", "note": "The spin–orbit shift, which is only rough for a transition metal's ions, is 0.28 eV for this value. One determinant may give only part of the spin–orbit lowering of the free Ru⁻, so thresholds that produce it may be too high.", "ωB97M-V": 1.77, "PBE0-D3(BJ)": 1.8, "r²SCAN-D4": 1.82, "B2GP-PLYP-D3(BJ)": 1.76, "CCSD(T)": 1.53}, {"member": "e⁻ + RuI2 → RuI⁻ + I", "ωB97M-V": 1.01, "PBE0-D3(BJ)": 1.28, "r²SCAN-D4": 1.33, "B2GP-PLYP-D3(BJ)": 1.17, "CCSD(T)": 1.07}, {"member": "e⁻ + RuI3 → RuI2⁻ + I", "note": "ωB97M-V is 0.44 eV from CCSD(T) for this value, so the main value is unsure.", "ωB97M-V": -1.8, "PBE0-D3(BJ)": -1.12, "r²SCAN-D4": -0.78, "B2GP-PLYP-D3(BJ)": -1.14, "CCSD(T)": -1.35}, {"member": "e⁻ + RuI4 → RuI3⁻ + I", "note": "ωB97M-V is 0.47 eV from CCSD(T) for this value, so the main value is unsure. CCSD(T) is unsure, since its triples move it by 0.92 eV for this value.", "ωB97M-V": -2.49, "PBE0-D3(BJ)": -1.9, "r²SCAN-D4": -1.59, "B2GP-PLYP-D3(BJ)": -1.16, "CCSD(T)": -2.03}], "agreement": {"margin": 0.05, "all methods": {"on_each_member's_sign": {"agree": 4, "disagree": 0}, "on_each_pair's_order": {"agree": 5, "disagree": 0, "too_close_to_tell": 1}}, "PBE0-D3(BJ) against ωB97M-V": {"on_each_member's_sign": {"agree": 4, "disagree": 0}, "on_each_pair's_order": {"agree": 6, "disagree": 0}, "mean_difference": 0.393, "mean_absolute_difference_as_percent_of_the_mean_size": 22.2, "mean_absolute_difference_in_changes_between_members_as_percent_of_their_mean_size": 14.6}, "r²SCAN-D4 against ωB97M-V": {"on_each_member's_sign": {"agree": 4, "disagree": 0}, "on_each_pair's_order": {"agree": 6, "disagree": 0}, "mean_difference": 0.573, "mean_absolute_difference_as_percent_of_the_mean_size": 32.4, "mean_absolute_difference_in_changes_between_members_as_percent_of_their_mean_size": 22.4}, "B2GP-PLYP-D3(BJ) against ωB97M-V": {"on_each_member's_sign": {"agree": 4, "disagree": 0}, "on_each_pair's_order": {"agree": 5, "disagree": 0, "too_close_to_tell": 1}, "mean_difference": 0.535, "mean_absolute_difference_as_percent_of_the_mean_size": 30.6, "mean_absolute_difference_in_changes_between_members_as_percent_of_their_mean_size": 29.0}, "CCSD(T) against ωB97M-V": {"on_each_member's_sign": {"agree": 4, "disagree": 0}, "on_each_pair's_order": {"agree": 6, "disagree": 0}, "mean_difference": 0.183, "mean_absolute_difference_as_percent_of_the_mean_size": 17.1, "mean_absolute_difference_in_changes_between_members_as_percent_of_their_mean_size": 16.0}}}]}